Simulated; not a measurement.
{"formula": "Fe(H2PO4)2·2H2O", "space_group": "P2_1/c", "property": "band gap and magnetic moments under pressure", "method": {"name": "r²SCAN+U+rVV10 (U = 2.5 eV on Fe), from cells of slightly less and more volume with the shape and atoms relaxed, at 0 K", "program": "dft", "known_error": "In our tests of r²SCAN on nine mostly stiff crystals without moments, the gap's dE/d ln V was on average 1.0 eV from the measured one and its dE/dP 7 meV per GPa, though a soft crystal's error per GPa can be many times that, and those tests say nothing of a magnet's slopes."}, "notes": ["Its molecules, chains or layers are only weakly bound to one another, so the modulus, and any slope per GPa, is rough.", "The remaining notes are on the crystal's structure and ground state.", "In our tests on oxides, the gap in r²SCAN with a U missed measured ones by 0.5 eV on average, and was about as often too wide as too narrow.", "r²SCAN+U+rVV10 can choose the wrong magnetic order, or give one to a crystal that really has none."], "values": {"gap_slope_with_pressure_meV_per_GPa": -24.9, "gap_slope_with_log_volume_eV": 1.11, "least_direct_gap_slope_with_log_volume_eV": 1.12, "log_moment_slope_with_log_volume": 0.0, "hydrostatic_bulk_modulus_GPa": 44.8}, "structure": {"cell": {"a": 5.267, "b": 9.972, "c": 8.634, "beta": 124.17}, "sites": [["Fe", "2a", 0, 0, 0], ["H", "4e", 0.1207, 0.2226, 0.5043], ["H", "4e", 0.3978, 0.5757, 0.3321], ["H", "4e", 0.4067, 0.047, 0.7247], ["H", "4e", 0.4529, 0.61, 0.0988], ["P", "4e", 0.0938, 0.7157, 0.8419], ["O", "4e", 0.0248, 0.17, 0.8544], ["O", "4e", 0.1338, 0.6333, 0.369], ["O", "4e", 0.1386, 0.1675, 0.6092], ["O", "4e", 0.4063, 0.6422, 0.9761], ["O", "4e", 0.4799, 0.0357, 0.2114]], "relaxed_in": "r²SCAN+U+rVV10 (U = 2.5 eV on Fe)", "starting_structure": "a calculated one from the Materials Project"}, "ground_state": {"method": "r²SCAN+U+rVV10", "program": "dft", "energy_above_hull_meV_per_atom": 0, "band_gap_eV": 3.66, "magnetic_order": "antiferromagnetic"}, "notes_on_the_results": {"notes": ["With 2% less and more volume (steps of 0.02 in ln V), and the shape and atoms relaxed, in the same magnetic order, the pressure changes by +0.95 and −0.84 GPa, which is a bulk modulus of 44.8 GPa. Each 1% of volume changes a by 0.49%, b by 0.07% and c by 0.19%, and the angles too.", "The r²SCAN+U+rVV10 gap changes by −23 meV when squeezed and by +22 meV when stretched, so dE/d ln V is 1.11 eV and dE/dP is −24.9 meV per GPa.", "The gap stays direct, so the least direct gap has nearly the same slope.", "The integral of the spin density's size, which is 0.19 μB per atom, changes by −0.01% when squeezed and by +0.01% when stretched, so d ln m/d ln V is 0.00."]}, "run_times": {"this_property": ["r²SCAN+U+rVV10 relaxation in a fixed cell, 7 runs (42 atoms, 108 k-points, spin-polarised): from 74 s (2 steps) to 4.1 min (7 steps) on 16 vCPUs (AMD EPYC), summing to 18 min.", "r²SCAN+U+rVV10 single point with band energies, 3 runs (42 atoms, 108 k-points, bands at 45 k-points, spin-polarised): 56 to 73 s each on 16 vCPUs (AMD EPYC), summing to 3.2 min.", "Together these used 5.6 vCPU-hours."]}}